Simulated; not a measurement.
{"formula": "Sr2BiCuO6", "space_group": "C2/m", "property": "Bader charges", "method": {"name": "r²SCAN, with Bader's analysis of the density", "program": "our DFT code", "known_error": "In our tests on over 100 crystals, our DFT code's and VASP's mean charges of an element differed by 0.01 e in the median, and by about 0.3 e at most, in perchlorates, where our DFT code's match a calculation with all the electrons."}, "notes": ["Sites are numbered by element in the order of the structure's list, and are given only where an element's atoms differ by 0.05 e or more.", "A Bader charge is not an oxidation state: in a salt it's usually smaller, and in an alloy it also counts how the atoms share the space.", "Our own script averages the atoms' charges, and gives any maximum of the density on a bond between two like atoms of a non-metal or metalloid to those atoms.", "The values leave out spin–orbit coupling.", "The remaining notes are on the crystal's structure and ground state.", "In our tests on oxides and fluorides of Cu or Ag that is beyond divalent, the gap in r²SCAN was typically 45 to 65% narrower than HSE06's, which may itself be too wide."], "values": {"mean_charges_e": {"Sr": 1.63, "Bi": 2.54, "Cu": 1.27, "O": -1.18}, "charges_of_unlike_sites_e": {"O1": -1.23, "O2": -1.15}, "mean_basin_volumes_Å3": {"Sr": 16.6, "Bi": 13.0, "Cu": 10.9, "O": 14.1}}, "structure": {"cell": {"a": 11.239, "b": 5.442, "c": 5.128, "beta": 115.25}, "sites": [["Sr", "4i", 0.2577, 0, 0.7921], ["Bi", "2a", 0, 0, 0], ["Cu", "2d", 0, 0.5, 0.5], ["O", "4i", 0.1963, 0, 0.2717], ["O", "8j", 0.0665, 0.2679, 0.7847]], "relaxed_in": "r²SCAN", "starting_structure": "a calculated one from the Alexandria database"}, "ground_state": {"method": "r²SCAN", "program": "our DFT code", "energy_above_hull_meV_per_atom": 60, "magnetic_order": "none"}, "run_times": {"this_property": ["Our DFT code, r²SCAN single point with Bader charges (10 atoms, 288 k-points): 18 s on 4 vCPUs (AMD EPYC)."]}}